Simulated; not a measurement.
{"formula": "HfPtGa2", "space_group": "Cmcm", "property": "Bader charges", "method": {"name": "r²SCAN, with Bader's analysis of the density", "program": "our DFT code", "known_error": "In our tests on over 100 crystals, our DFT code's and VASP's mean charges of an element differed by 0.01 e in the median, and by about 0.3 e at most, in perchlorates, where our DFT code's match a calculation with all the electrons."}, "notes": ["A Bader charge is not an oxidation state: in a salt it's usually smaller, and in an alloy it also counts how the atoms share the space.", "Our own script averages the atoms' charges, and gives any maximum of the density on a bond between two like atoms of a non-metal or metalloid to those atoms.", "Electrons between the atoms, as in an electride, count as an atom's unless the density has a maximum there.", "The values leave out spin–orbit coupling."], "values": {"mean_charges_e": {"Hf": 1.66, "Pt": -1.69, "Ga": 0.02}, "mean_basin_volumes_Å3": {"Hf": 14.5, "Pt": 22.5, "Ga": 14.6}}, "structure": {"cell": {"a": 4.217, "b": 9.789, "c": 6.417}, "sites": [["Hf", "4c", 0, 0.0782, 0.25], ["Pt", "4c", 0, 0.7922, 0.25], ["Ga", "8f", 0, 0.3758, 0.0488]], "relaxed_in": "r²SCAN", "starting_structure": "a calculated one from the Alexandria database"}, "ground_state": {"method": "r²SCAN", "program": "our DFT code", "energy_above_hull_meV_per_atom": 40, "magnetic_order": "none"}, "run_times": {"this_property": ["Our DFT code, r²SCAN single point with Bader charges (8 atoms, 750 k-points): 50 s on 4 vCPUs (AMD EPYC)."]}}